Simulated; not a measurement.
{"formula": "Rh4Pt3Sn", "space_group": "C2/m", "property": "Mössbauer parameters", "of": {"nucleus": "119Sn"}, "method": {"name": "r²SCAN", "program": "dft", "known_error": "In our tests its isomer shifts missed 27 measured ones by 0.12 mm/s on average, and its splittings were typically a quarter off, and too large for tin(II)."}, "notes": ["The parameters are for atoms at rest. Velocities are for the γ ray of 23.87 keV. The splitting has the sign of eQVzz, for the excited level's tabulated quadrupole moment Q of −132 mb (Stone, IAEA, INDC(NDS)-0833, 2021).", "The isomer shift is against CaSnO₃ or SnO₂, from the density at the nucleus by a straight line that is fitted to the measured shifts of 27 sites. How well it ranks similar crystals hasn't been tested.", "Spin–orbit coupling is left out, which can move the gradients at and beside Pt and Sn. In our tests it moved some heavy elements' by next to nothing, and Bi's in Bi₂Se₃ by over half."], "values": {"sites": {"Sn": {"isomer_shift_mm_per_s": 1.18, "quadrupole_splitting_mm_per_s": 0.32, "Vzz_1e21_V_per_m2": -3.85, "asymmetry": 0.16, "Vzz_axis": "at 46° to its shortest bond (to Rh)"}}}, "structure": {"cell": {"a": 8.666, "b": 3.947, "c": 7.884, "beta": 117.18}, "sites": [["Rh", "4i", 0.2489, 0, 0.3721], ["Rh", "4i", 0.2502, 0, 0.876], ["Pt", "2a", 0, 0, 0], ["Pt", "4i", 0.4999, 0, 0.7542], ["Sn", "2c", 0, 0, 0.5]], "relaxed_in": "r²SCAN", "starting_structure": "a calculated one from the Alexandria database"}, "ground_state": {"method": "r²SCAN", "program": "dft", "energy_above_hull_meV_per_atom": 69, "magnetic_order": "none"}, "notes_on_the_results": {"notes": ["By Löwdin's projections, Sn's valence shell holds 1.28 s and 2.75 p electrons, of which the p orbital along the axis of Vzz holds 0.93 electrons, and the two across it 0.91 each on average. These counts move charge from anions to cations, so they compare only between sites with like neighbours, and to about 0.03 electron. In our tests an imbalance of under 0.2 electron followed the gradient poorly. In a few test crystals an s electron was worth about +3.6 mm/s of shift, and a p electron −0.4."]}, "run_times": {"this_property": ["r²SCAN single point with electric field gradients, 2 runs (8 atoms): 39 s (1,728 k-points) and 95 s (3,630 k-points) on 16 vCPUs (Intel Xeon).", "r²SCAN single point (8 atoms, 810 k-points): 18 s on 16 vCPUs (Intel Xeon).", "Together these used 41 vCPU-minutes."]}}